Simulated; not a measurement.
{"formula": "Ce5CmN6", "space_group": "C2/m", "property": "band gap", "method": {"name": "HSE06, without phonons or spin–orbit coupling", "program": "dft", "known_error": "In our tests HSE06 left no gap in two magnets that are measured to have one of about 1 eV or more."}, "notes": ["The calculation keeps the crystal's symmetry, so it could miss a gap that needs orbitals or charges to order, or atoms to pair.", "The remaining notes are on the crystal's structure and ground state.", "Nearly all the compounds of Cm from which the hull is built are copies of like elements' compounds, so a missing competing phase is likelier than usual.", "r²SCAN leaves the 4f electron of trivalent Ce at the Fermi level, which can make an insulator a metal. A partly filled 4f shell has several states in r²SCAN, and a calculation can end in one that is up to 0.1 eV per atom above the lowest.", "r²SCAN can give a metal moments that are too large, or that the real one lacks, and can choose the wrong order."], "caution": "The crystal's structure or ground state is in some doubt; see the notes after the results.", "structure": {"cell": {"a": 6.212, "b": 10.754, "c": 6.211, "beta": 109.48}, "sites": [["Ce", "2a", 0, 0, 0], ["Ce", "4g", 0, 0.3335, 0], ["Ce", "4h", 0, 0.1667, 0.5], ["Cm", "2d", 0, 0.5, 0.5], ["N", "4i", 0.2498, 0, 0.7513], ["N", "8j", 0.2507, 0.3328, 0.7507]], "relaxed_in": "r²SCAN", "starting_structure": "a guess, made by putting other elements into another crystal's structure, with its cell estimated from like compounds, by learned potentials and a fit to DFT's volumes"}, "values": {"band_gap_eV": 0.0}, "ground_state": {"method": "r²SCAN", "program": "dft", "energy_above_hull_meV_per_atom": 4, "band_gap_eV": 0.0, "band_gap_with_spin_orbit_eV": 0.0, "magnetic_order": "ferrimagnetic", "kind_of_order_is_decided_in_this_method": false}, "notes_on_the_results": {"notes": ["Neither spin has a gap at the Fermi level in HSE06.", "The remaining notes are on the crystal's structure and ground state.", "The magnetic order is undecided, since the lowest states are too close to rank with confidence."]}, "run_times": {"this_property": ["HSE06 single point with band energies, 2 runs (12 atoms, 84 k-points, bands at 11 k-points, spin-polarised): 17 to 23 min each on 16 vCPUs (Intel Xeon).", "PBEsol+U single point, 3 runs (12 atoms, 18 k-points, spin-polarised): 26 to 33 s each on 4 vCPUs (Intel Xeon), summing to 85 s.", "PBEsol+U search for the lowest filling of the orbitals (12 atoms, 18 k-points, spin-polarised, light settings): 2.4 min on 4 vCPUs (Intel Xeon).", "Together these used 11 vCPU-hours."]}}